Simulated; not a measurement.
{"formula": "BaCr(AsO4)2", "space_group": "C2/m", "property": "lattice thermal conductivity", "of": {"temperature_K": 300}, "method": {"name": "the phonons' Boltzmann equation with three-phonon, four-phonon and isotope scattering but none by spins, and wave-like tunnelling between branches, on forces from r²SCAN+U", "program": "The DFT code, phono3py 4.13 and FourPhonon 1.3, with our own scripts for the force constants", "known_error": "In our test of r²SCAN near 300 K on 44 crystals that are bonded in three dimensions, it lay typically 13% above single crystals' measured values and 50% above polycrystals', and one in ten was off by a factor of 2. None of those was a metal or a magnet, or held hydrogen."}, "notes": ["The crystal is taken as perfectly ordered, and any mixing of its elements on one kind of site, as in a solid solution, would usually lower the conductivity, and greatly if their masses differ widely.", "The conductivity is a mean over directions, for the perfect lattice as it is at 0 K, whether or not that survives to this temperature.", "The force constants were fitted to the forces in 58 randomly displaced supercells, with Born charges found by perturbation theory with PBEsol+U, on the crystal as relaxed in that, with a U of 2.8 eV on Cr.", "The strongest bonds set the cubic forces' share, which says little of a loosely held atom.", "The carriers' medians are weighted by the heat that each mode carries, and that of the free path needn't be the product of the other two. These medians follow whichever modes still carry the heat, so more scattering can raise them.", "The carriers' speed along a direction is only its part that way, and the figures that name no direction are of the mean.", "Branches are counted from the lowest at each wavevector.", "The phonons' mesh has 630 wavevectors, and a listed mode's share of the heat is that of all its equivalent wavevectors together. The modes nearest Γ also stand for the longer waves that the mesh misses, so their shares, and those of the lowest frequencies, depend on the mesh. The four-phonon rates are sampled at random, so the lifetime and share of a mode that is scattered mostly that way can be far off.", "Tunnelling between branches is in the conductivity, and is left out of the shares of the heat and of the medians.", "An element's sites are numbered in the order in which the structure lists them.", "The heat capacity and the diffusivity too are the vibrations' alone.", "Wavevectors q are in the reciprocal axes of the conventional cell.", "The remaining notes are on the crystal's structure and ground state.", "r²SCAN+U can choose the wrong magnetic order, or give one to a crystal that really has none."], "caution": "Some of these results are doubtful; see the notes after them.", "structure": {"cell": {"a": 8.072, "b": 5.394, "c": 7.823, "beta": 95.4}, "sites": [["Ba", "2a", 0, 0, 0], ["Cr", "2c", 0, 0, 0.5], ["As", "4i", 0.3756, 0, 0.6987], ["O", "4i", 0.229, 0, 0.5268], ["O", "4i", 0.3147, 0, 0.8955], ["O", "8j", 0.0041, 0.2442, 0.3183]], "relaxed_in": "r²SCAN+U (U = 1 eV on Cr)", "starting_structure": "a calculated one, made by putting other elements into a structure from the Materials Project or the Crystallography Open Database and relaxing it with the learned potential PET-OMat"}, "values": {"conductivity_W_per_m_K": 2.6, "conductivity_by_axis_W_per_m_K": {"a": 2.3, "b": 3.7, "c": 1.7}, "principal_conductivities_W_per_m_K": [1.6, 2.4, 3.7], "isotopically_pure_conductivity_W_per_m_K": 2.6, "conductivity_in_100_nm_grains_W_per_m_K": 2.2, "conductivity_by_axis_within_one_100_nm_grain_W_per_m_K": {"a": 1.9, "b": 3.3, "c": 1.4}, "frequency_below_which_heat_is_carried_in_100_nm_grains_cm-1": {"50%": 117, "90%": 366}, "percent_of_heat_by_the_lowest_three_branches_in_100_nm_grains": 39, "lattice_thermal_diffusivity_mm2_per_s": 1.2, "isochoric_heat_capacity_MJ_per_m3_K": 2.14, "heat_carriers": {"median_free_path_nm": 3.6, "median_speed_km_per_s": 2.5, "median_lifetime_ps": 1.5, "percent_of_heat_capacity_that_carries_half_the_heat": 4.1}, "heat_carriers_along_the_best_direction": {"median_speed_km_per_s": 2.2, "median_lifetime_ps": 1.1, "percent_of_heat_capacity_that_carries_half_the_heat": 3.8}, "heat_carriers_along_the_worst_direction": {"median_speed_km_per_s": 1.8, "median_lifetime_ps": 5.1, "percent_of_heat_capacity_that_carries_half_the_heat": 0.39}, "frequency_below_which_heat_is_carried_cm-1": {"50%": 85, "90%": 345}, "percent_of_heat_by_frequency_cm-1": {"0 to 50": 34, "50 to 100": 20, "100 to 150": 9, "150 to 200": 8, "200 to 250": 7, "250 to 300": 6, "300 to 350": 6, "350 to 400": 2, "400 to 450": 2, "450 to 500": 2, "over 500": 4}, "percent_of_heat_by_branch": {"1": 9, "2": 20, "3": 20, "4": 4, "5": 4, "6": 2, "7 to 36": 41}, "modes_that_carry_the_most_heat": [{"branch": 3, "at": "q = (0, 1/9, 0)", "equivalent_wavevectors": 2, "frequency_cm-1": 43, "speed_km_per_s": 5.4, "lifetime_ps": 20, "percent_of_heat": 3.6}, {"branch": 3, "at": "q = (1/5, 0, 0)", "equivalent_wavevectors": 2, "frequency_cm-1": 38, "speed_km_per_s": 4.8, "lifetime_ps": 19, "percent_of_heat": 3.3}, {"branch": 3, "at": "q = (0, 0, 1/7)", "equivalent_wavevectors": 2, "frequency_cm-1": 31, "speed_km_per_s": 5.1, "lifetime_ps": 25, "percent_of_heat": 3.2}, {"branch": 2, "at": "q = (0, 1/9, 1/7)", "equivalent_wavevectors": 4, "frequency_cm-1": 30, "speed_km_per_s": 3.0, "lifetime_ps": 34, "percent_of_heat": 3.1}, {"branch": 2, "at": "q = (1/5, 0, 0)", "equivalent_wavevectors": 2, "frequency_cm-1": 24, "speed_km_per_s": 2.6, "lifetime_ps": 42, "percent_of_heat": 2.2}, {"branch": 3, "at": "q = (1/5, 1/9, 0)", "equivalent_wavevectors": 4, "frequency_cm-1": 54, "speed_km_per_s": 4.2, "lifetime_ps": 7.4, "percent_of_heat": 1.5}, {"branch": 1, "at": "q = (0, 1/9, 1/7)", "equivalent_wavevectors": 4, "frequency_cm-1": 26, "speed_km_per_s": 2.8, "lifetime_ps": 18, "percent_of_heat": 1.4}, {"branch": 3, "at": "q = (1/5, 0, −1/7)", "equivalent_wavevectors": 2, "frequency_cm-1": 54, "speed_km_per_s": 5.2, "lifetime_ps": 8.1, "percent_of_heat": 1.4}], "heat_capacity_weighted_anharmonic_linewidth_percent_of_frequency": 3.2, "cubic_forces_at_classical_thermal_displacements_percent_of_harmonic": 16, "four_phonon_percent_of_heat_carrying_phonons_scattering": 20, "tunnelling_percent_of_conductivity": 13}, "ground_state": {"method": "r²SCAN+U", "program": "dft", "energy_above_hull_meV_per_atom": 28, "magnetic_order": "antiferromagnetic"}, "notes_on_the_results": {"notes": ["The direction of the lowest principal value lies 17° from the normal to a and b.", "The forces are those of the antiferromagnetic state that was calculated, at 0 K. Its spins or orbitals then have less symmetry than the crystal, so the fit averages the force constants over their domains, and misses the harmonic forces by 1.4%. Heat that the spins carry is left out, and so is their scattering of phonons. That scattering would lower the lattice's part, above all where the spins are disordered. In our test at 300 K, MnF₂, MnO and MnTe, and NiO and Fe₂O₃ with a U, came out at 0.7 to 1.4 times their measured conductivities, but Cr₂O₃ at 3.4 times.", "The conductivity would be 29% higher without four-phonon scattering, and unchanged in the relaxation-time approximation.", "Our own correction for the longest sound waves, which phono3py's mesh samples poorly, gives 10% of the conductivity.", "The grains' walls are taken to scatter every phonon. The conductivity in grains includes 0.34 W/(m K) of tunnelling, which was calculated again with the walls' scattering added to the modes' widths. The values by axis within one grain include tunnelling.", "Tunnelling isn't calculated again for the mean values without four-phonon scattering and with one isotope of each element, but is held at 0.33 W/(m K).", "By the fitted force constants, the lowest optical mode at Γ is 67 cm⁻¹, moving the atoms mostly along b, with 64% of its kinetic energy on Ba, 22% on O (15% on O2) and 10% on As; and the lowest mode of the waves that double the cell, at q = (1, 0, 1/2), is 21 cm⁻¹, moving the atoms mostly along b, with 67% of its kinetic energy on Ba and 31% on O (23% on O3). Under 40 cm⁻¹ the fit can be off by tens of cm⁻¹, and can hide a weak instability. A mode can be low because its atoms are heavy, so these shares needn't show which atom is held most loosely.", "In its harmonic spectrum, by frozen waves, a mode at Γ or on the zone's boundary is too soft, beside the calculation's noise, to be sure of its frequency or that it's real.", "The remaining notes are on the crystal's structure and ground state.", "In our tests on oxides of tetravalent or pentavalent Cr, so narrow a gap in r²SCAN with a U was typically a quarter of HSE06's. So it may be several times too narrow, though the only one that we could set against measurement was too wide."]}, "run_times": {"this_property": ["Drawing of randomly displaced supercells: 2 s on 4 vCPUs (AMD EPYC).", "r²SCAN+U single point, 62 runs (spin-polarised): from 38 s (72 atoms, 2×2×2 k-mesh) to 3.2 min (120 atoms, 9 k-points) on 16 vCPUs (AMD EPYC), summing to 78 min.", "PBEsol+U single point, 4 runs (24 atoms, spin-polarised): from 10 s (45 k-points) to 24 s (128 k-points) on 16 vCPUs (AMD EPYC), summing to 67 s.", "PBEsol+U single point, 2 runs (24 atoms, 16 k-points, spin-polarised, light settings): 12 to 14 s each on 4 vCPUs (AMD EPYC).", "PBEsol+U search for the lowest filling of the orbitals, 2 runs (24 atoms, 12 k-points, spin-polarised, light settings): 11 to 75 s each on 4 vCPUs (AMD EPYC).", "PBEsol+U relaxation (24 atoms, 54 k-points, spin-polarised, 7 steps): 22 s on 16 vCPUs (AMD EPYC).", "PBEsol+U single point with band energies, 3 runs (24 atoms, 112 k-points, spin-polarised): from 24 s (bands at 15 k-points) to 41 s (bands at 214 k-points) on 16 vCPUs, summing to 92 s.", "PBEsol+U DFPT permittivity and Born charges with their ground state (24 atoms, 112 k-points, further k-points of its own for the field's response, spin-polarised): 2.8 min on 16 vCPUs (AMD EPYC).", "phono3py and FourPhonon, phonon Boltzmann transport with three-phonon scattering and randomly sampled four-phonon processes, after a fit of force constants to given forces (12 atoms, 630 three-phonon q-points): 5.3 min on 16 vCPUs (AMD EPYC).", "Together these used 24 vCPU-hours."]}}